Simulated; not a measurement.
{"formula": "SrMoSiO5", "space_group": "C2/c", "property": "orbital make-up of the electronic states", "method": {"name": "r²SCAN+U (U = 2.7 eV on Mo), with Löwdin's projections of the states", "program": "our DFT code", "known_error": "In our tests on eleven compounds of Cr to Ni, VASP's U, which acts on other orbitals than our DFT code's, gave the d states 1 to 9 points more of the valence edge, in one made the lowest empty state another band's, and moved the d states' centre up by up to 0.4 eV and the anion's p down by up to 0.6 in the five where those were compared, while another choice of orbitals often changes a share by 10 to 60% of itself."}, "notes": ["Our DFT code projects the states on free atoms' orbitals, made orthogonal by Löwdin's method, and our own script averages over energy, so counts and shares are approximate.", "A shell's centre is the mean energy of the middle 80% of its filled states, over all its element's atoms, and its marks are the means around their 10% and 90% points. Its count includes its share of the bonds, so a formally empty shell has one too.", "What a shell has below the lowest energy that is counted, as in the 2s bands of N, O and F, is left out, so its count can be short.", "Energies are from the valence-band top, and states are counted down to −12 eV. A shell may have gaps between its marks, so its centre is a mean and needn't be a level. Weight in a distant band can pull a mark far out, and the centre too.", "The U lowers the filled states of the shell that it acts on and raises the empty ones, so these figures depend on its size.", "The shares of the highest filled and the lowest empty state are means over any states that are degenerate with them. Those within 0.3 eV can differ, since a flatter band nearby can outweigh that state.", "The rest of the states lies in shells that aren't named, such as most elements' outer s, or in no orbital, as between the atoms. Most metals' empty p shells aren't projected on, so their neighbours' counts and shares take in part of that weight.", "The empty d shell of Sr is projected on for the shares, and not for the counts.", "The d shell of Sr is wide enough to take in part of the neighbours' states, so its weight in the filled states can be too high.", "The remaining notes are on the crystal's structure and ground state.", "The gap in r²SCAN+U may be too narrow, but a U on Mo or W can also open a gap in a crystal that is really a metal.", "r²SCAN+U can choose the wrong magnetic order, or give one to a crystal that really has none."], "caution": "The crystal's structure or ground state is in some doubt; see the notes after the results.", "values": {"filled_shells": {"Mo 4d": {"electrons_per_atom": 3.7, "centre_eV": -4.19, "lower_mark_eV": -7.1, "upper_mark_eV": -0.6}, "Si 3p": {"electrons_per_atom": 0.9, "centre_eV": -5.83, "lower_mark_eV": -6.8, "upper_mark_eV": -3.5}, "O 2p": {"electrons_per_atom": 5.1, "centre_eV": -4.32, "lower_mark_eV": -6.9, "upper_mark_eV": -2.5}}, "shares_within_0.3_eV_of_the_valence_band_top_percent": {"Mo 4d": 55, "O 2p": 40, "Sr 4d": 1, "Si 3p": 1, "the rest": 3}, "shares_within_0.3_eV_of_the_conduction_band_bottom_percent": {"Mo 4d": 65, "O 2p": 28, "Sr 4d": 1, "Si 3p": 1, "the rest": 4}, "shares_of_the_highest_filled_state_percent": {"Mo 4d": 52, "O 2p": 43, "Sr 4d": 1, "the rest": 3}, "shares_of_the_lowest_empty_state_percent": {"Mo 4d": 67, "O 2p": 25, "Sr 4d": 2, "Si 3p": 1, "the rest": 6}}, "structure": {"cell": {"a": 6.795, "b": 9.088, "c": 7.295, "beta": 114.25}, "sites": [["Sr", "4e", 0, 0.3338, 0.25], ["Mo", "4a", 0, 0, 0], ["Si", "4e", 0, 0.6852, 0.25], ["O", "4e", 0, 0.0629, 0.25], ["O", "8f", 0.0975, 0.2145, 0.6197], ["O", "8f", 0.1838, 0.4258, 0.9045]], "relaxed_in": "r²SCAN+U (U = 2.7 eV on Mo)", "starting_structure": "a calculated one from the Alexandria database"}, "ground_state": {"method": "r²SCAN+U", "program": "our DFT code", "energy_above_hull_meV_per_atom": 2, "magnetic_order": "antiferromagnetic"}, "notes_on_the_results": {"notes": ["The remaining notes are on the crystal's structure and ground state.", "The electrons with a U may settle in several states, and this is the lowest that a search found in this cell."]}, "run_times": {"this_property": ["Our DFT code, r²SCAN+U single point with density of states, 2 runs (32 atoms, 48 k-points, 486-point k-mesh for the density of states, spin-polarised): 80 to 98 s each on 16 vCPUs (AMD EPYC).", "Of these, the runs added for the analysis of the shells (methods run: r²SCAN+U) used 26 vCPU-minutes.", "Of these, the runs added for the analysis of the band edges (methods run: r²SCAN+U) used 21 vCPU-minutes.", "A calculation may also rest on runs that weren't added for it."]}}